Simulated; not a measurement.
{"material": "amorphous SiO₂/largely crystalline HfO₂ with an oxide layer of 75% W and 25% Pb", "family": "dipole layers between amorphous silica and largely crystalline hafnia", "design": {"dopant": "Pb", "codopant": "W", "share": 75}, "added_cations_1e14_per_cm2": {"Pb": 1.81, "W": 5.44}, "method": "Learned potentials made this structure. NEP89 quenched the two films, and PET-MAD relaxed them, and then, with every mass set to 25 u, melted the middle of the stack at 5000 K, held it at 3200 K for 4.5 ps, cooled it to 1400 K in 9 ps and then to 100 K, and relaxed it. r²SCAN at 500 eV (PAW, Γ point, dipole correction) then relaxed it for up to 12 steps, towards 0.12 eV/Å. Atoms tagged 0 stayed where the potentials put them, and those tagged 2 moved as one body. The undoped stacks' and crystalline oxides' values were calculated beforehand in the DFT code, with the same PAW files. A threshold shift is the vacuum step of a blank, which is the same stack with a layer of HfO₂, less this stack's.", "check_against_measurements": "This method missed its check: for six elements, differences between mean shifts were 0.32 V off, where 0.25 was allowed and predicting no change gives 0.44. That supports a large change's direction, and not its size. The other quantities are unchecked. No measured shift was compared for Pb. No measured shift was compared for W.", "limits": "There is no silicon channel, gate metal or fixed charge, and the layer was put at the interface by hand. The potentials have no explicit long-range electrostatics. PET-MAD's energies favour large dipoles more than r²SCAN's do, so it probably exaggerates differences between layers. The slab's free faces can set its gap. The melt's height is fixed by an assumed volume for each oxide, which the added thickness mostly repeats.", "note": "This is one small glass. Its step scatters from glass to glass by 0.6 to 1.2 V, depending on the layer, so only the mean of many is a prediction. A state's shares are as the DFT code divides it among the atoms, and another division would give other shares.", "zero_of_the_shifts": "The blank only adds HfO₂ to HfO₂, which should shift nothing, yet its vacuum step lies 0.26 ± 0.05 V from that of the stack with no layer, for an unknown cause. So the zero of these shifts is unsure by about that much, and those from the blank were mostly more negative than the measured ones.", "threshold_shift_of_all_cells_V": {"mean": -0.523, "standard_error": 0.065, "cells": 128, "mean_from_the_stack_with_no_layer": -0.258}, "r2SCAN": {"vacuum_step_hafnia_less_silica_eV": -1.801, "slab_gap_eV": 3.045, "highest_filled_state_shares": {"O": 0.95, "Si": 0.04, "Hf": 0.0, "W": 0.0, "Pb": 0.0}, "lowest_empty_state_shares": {"O": 0.4, "Si": 0.03, "Hf": 0.0, "W": 0.56, "Pb": 0.01}, "threshold_shift_V": 0.105, "largest_force_left_eV_per_angstrom": 0.104, "dopants": {"Pb": {"effective_coordination_number": 3.66, "oxygen_bond_angstrom": 2.401, "share_of_its_oxygens_on_Si": 0.38, "share_of_its_oxygens_on_Hf": 0.12}, "W": {"effective_coordination_number": 4.18, "oxygen_bond_angstrom": 1.805, "share_of_its_oxygens_on_Si": 0.32, "share_of_its_oxygens_on_Hf": 0.28}}, "Si_O_Si_bridges": 44, "oxygens_on_one_Si": 9, "O_O_bonds": 0}, "structure_from_the_learned_potentials": {"cell_angstrom": [10.5, 10.5, 31.0], "elements": "O O O O O Si Si O O O O O O O Si O O Si O O O Si Si Si Si O O Si O O O Si O Si O O O O O O O Si O O O Si O Si O O Si Si O O Si O Si O O Si Si O O O Si O Si O O Si O Si O O O O Hf Hf O Hf Hf O O O O O O O O Hf O O Hf Hf O Hf O Hf Hf O O O Hf O Hf Hf O Hf O Hf O O O O Hf O Hf Hf O Hf O Hf O Hf O O O O O O O O O O O O O O O Hf Hf Hf O O W W W O O O O O O O O O O O Pb O Pb O W O O O O O O W O W", "tags": "0001000011000001111000010111010011111001001001101011111011010011100111102112122122111112222121222111112112221121221212221112111222121122212121121111111111111111111111111111", "positions_angstrom": [[8.595, 2.858, 5.497], [7.49, 2.323, 7.807], [4.572, 2.184, 8.091], [3.341, 5.063, 10.317], [8.938, 7.068, 8.748], [7.246, 3.088, 6.398], [4.482, 1.883, 6.502], [7.182, 4.684, 6.68], [0.039, 4.018, 11.751], [4.903, 0.182, 9.735], [0.291, 10.341, 8.161], [3.583, 8.041, 6.045], [9.866, 8.601, 6.455], [5.073, 6.066, 6.609], [10.054, 2.414, 6.099], [9.647, 9.417, 10.593], [0.06, 5.562, 13.853], [4.769, 1.818, 9.626], [3.478, 2.175, 10.576], [5.875, 2.416, 5.818], [7.478, 7.368, 6.647], [3.532, 6.531, 6.649], [8.811, 2.454, 8.729], [3.647, 5.032, 11.913], [6.568, 6.095, 7.184], [9.041, 3.804, 9.618], [2.46, 10.302, 10.592], [2.661, 1.13, 11.498], [2.935, 6.519, 8.17], [4.886, 4.054, 12.195], [10.207, 0.818, 5.761], [3.209, 9.513, 6.633], [7.036, 2.692, 12.362], [0.829, 4.354, 13.151], [1.161, 1.6, 11.792], [2.377, 4.6, 12.781], [8.99, 1.156, 9.645], [2.65, 5.409, 5.835], [6.499, 6.269, 8.805], [5.976, 2.755, 10.11], [4.184, 0.282, 6.257], [2.167, 3.931, 6.376], [0.845, 5.477, 9.701], [8.343, 9.506, 8.274], [10.048, 2.59, 7.709], [7.75, 6.49, 9.96], [3.387, 0.837, 12.924], [9.527, 10.202, 9.171], [6.914, 5.159, 10.972], [0.786, 3.398, 5.673], [6.254, 3.752, 11.364], [0.342, 1.615, 13.18], [9.278, 1.592, 12.969], [3.951, 8.286, 10.593], [8.402, 9.014, 11.6], [2.064, 4.099, 8.011], [3.655, 9.621, 9.723], [9.41, 8.292, 12.847], [1.741, 9.798, 6.037], [10.063, 4.796, 10.419], [8.673, 8.107, 7.479], [3.147, 9.31, 8.235], [4.067, 6.505, 12.45], [9.131, 6.024, 10.911], [3.689, 8.019, 12.17], [3.262, 2.797, 5.972], [2.335, 5.307, 9.081], [7.466, 7.853, 10.938], [4.505, 9.013, 13.118], [4.352, 10.435, 13.894], [0.784, 2.932, 13.996], [0.245, 10.005, 6.571], [3.935, 2.736, 25.436], [7.418, 0.87, 19.939], [2.62, 2.975, 21.209], [1.494, 2.735, 25.497], [8.85, 0.85, 21.407], [2.643, 4.485, 25.071], [9.143, 7.984, 23.482], [0.763, 9.746, 19.42], [0.054, 6.234, 23.972], [9.184, 9.74, 25.433], [5.094, 6.248, 21.823], [2.512, 6.143, 21.616], [2.117, 8.287, 20.227], [4.72, 9.76, 21.685], [8.398, 0.099, 14.992], [9.183, 2.739, 25.435], [6.742, 2.737, 25.49], [2.642, 0.984, 25.07], [6.423, 0.987, 23.672], [3.027, 4.749, 16.385], [7.889, 4.486, 25.064], [3.879, 4.584, 21.309], [1.493, 9.733, 25.496], [0.056, 2.736, 23.967], [9.146, 0.993, 23.479], [0.966, 2.486, 20.147], [3.716, 1.178, 21.355], [7.69, 9.244, 17.215], [7.714, 1.529, 17.507], [10.125, 1.016, 19.758], [2.642, 7.983, 25.073], [7.783, 2.732, 21.726], [1.012, 6.439, 20.184], [5.304, 6.237, 23.962], [6.418, 4.487, 23.673], [7.89, 7.986, 25.065], [5.094, 9.706, 18.15], [6.472, 2.687, 20.23], [3.895, 0.987, 23.485], [10.111, 9.964, 17.679], [6.742, 6.237, 25.488], [3.936, 9.739, 25.442], [8.845, 8.046, 21.328], [3.894, 7.991, 23.486], [3.683, 7.839, 21.395], [7.892, 0.987, 25.062], [1.171, 0.986, 23.681], [0.058, 9.734, 23.966], [10.268, 6.329, 21.816], [9.025, 4.406, 21.29], [7.429, 8.174, 19.817], [5.305, 2.736, 23.964], [10.303, 2.623, 21.838], [7.997, 3.915, 19.477], [0.203, 4.464, 20.113], [1.169, 4.487, 23.685], [1.495, 6.234, 25.503], [3.938, 6.237, 25.439], [10.217, 9.714, 21.712], [6.743, 9.737, 25.49], [4.978, 1.208, 19.875], [2.043, 0.624, 20.42], [9.14, 4.492, 23.48], [3.891, 4.49, 23.483], [9.184, 6.236, 25.444], [5.069, 2.806, 21.862], [1.171, 7.981, 23.684], [6.15, 9.759, 20.069], [5.304, 9.737, 23.967], [6.341, 6.362, 19.88], [7.604, 9.696, 21.744], [6.42, 7.988, 23.674], [8.951, 0.497, 16.715], [6.936, 7.774, 16.593], [2.124, 4.727, 17.839], [0.665, 0.079, 13.817], [2.049, 8.241, 12.584], [7.829, 6.096, 21.227], [5.405, 4.476, 19.91], [10.175, 7.96, 19.748], [3.309, 7.636, 17.244], [7.573, 2.577, 14.891], [1.52, 3.048, 18.205], [2.965, 5.204, 19.383], [0.691, 8.151, 15.08], [10.028, 1.854, 16.371], [8.416, 5.846, 13.322], [0.826, 5.955, 17.972], [8.587, 3.637, 17.18], [5.775, 0.699, 14.004], [0.57, 8.779, 13.53], [2.3, 9.989, 17.941], [3.649, 10.182, 15.348], [7.625, 10.191, 12.324], [6.674, 6.45, 17.845], [4.957, 7.836, 19.895], [7.963, 7.088, 15.342], [3.716, 9.289, 17.077], [5.419, 8.271, 15.859], [7.514, 1.38, 13.627]]}, "structure_after_r2SCAN": {"cell_angstrom": [10.5, 10.5, 31.0], "elements": "O O O O O Si Si O O O O O O O Si O O Si O O O Si Si Si Si O O Si O O O Si O Si O O O O O O O Si O O O Si O Si O O Si Si O O Si O Si O O Si Si O O O Si O Si O O Si O Si O O O O Hf Hf O Hf Hf O O O O O O O O Hf O O Hf Hf O Hf O Hf Hf O O O Hf O Hf Hf O Hf O Hf O O O O Hf O Hf Hf O Hf O Hf O Hf O O O O O O O O O O O O O O O Hf Hf Hf O O W W W O O O O O O O O O O O Pb O Pb O W O O O O O O W O W", "tags": "0001000011000001111000010111010011111001001001101011111011010011100111102112122122111112222121222111112112221121221212221112111222121122212121121111111111111111111111111111", "positions_angstrom": [[8.595, 2.858, 5.497], [7.49, 2.323, 7.807], [4.572, 2.184, 8.091], [3.35, 5.068, 10.308], [8.938, 7.068, 8.748], [7.246, 3.088, 6.398], [4.482, 1.883, 6.502], [7.182, 4.684, 6.68], [0.042, 4.05, 11.766], [4.929, 0.176, 9.738], [0.291, 10.341, 8.161], [3.583, 8.041, 6.045], [9.866, 8.601, 6.455], [5.073, 6.066, 6.609], [10.054, 2.414, 6.099], [9.675, 9.405, 10.578], [0.093, 5.491, 13.92], [4.785, 1.809, 9.612], [3.477, 2.194, 10.511], [5.875, 2.416, 5.818], [7.478, 7.368, 6.647], [3.532, 6.531, 6.649], [8.811, 2.454, 8.729], [3.672, 5.037, 11.898], [6.568, 6.095, 7.184], [9.051, 3.802, 9.623], [2.487, 10.291, 10.577], [2.656, 1.155, 11.425], [2.935, 6.519, 8.17], [4.913, 4.057, 12.165], [10.207, 0.818, 5.761], [3.209, 9.513, 6.633], [7.087, 2.718, 12.288], [0.876, 4.33, 13.158], [1.15, 1.626, 11.679], [2.41, 4.59, 12.767], [8.986, 1.154, 9.643], [2.65, 5.409, 5.835], [6.499, 6.269, 8.805], [5.99, 2.75, 10.084], [4.184, 0.282, 6.257], [2.167, 3.931, 6.376], [0.85, 5.487, 9.704], [8.343, 9.506, 8.274], [10.048, 2.59, 7.709], [7.752, 6.495, 9.951], [3.388, 0.912, 12.851], [9.527, 10.202, 9.171], [6.925, 5.168, 10.932], [0.786, 3.398, 5.673], [6.267, 3.764, 11.317], [0.369, 1.602, 13.086], [9.308, 1.596, 12.875], [3.969, 8.252, 10.535], [8.426, 8.988, 11.574], [2.064, 4.099, 8.011], [3.68, 9.613, 9.71], [9.431, 8.272, 12.801], [1.741, 9.798, 6.037], [10.071, 4.802, 10.416], [8.673, 8.107, 7.479], [3.147, 9.31, 8.235], [4.087, 6.51, 12.437], [9.134, 6.024, 10.91], [3.696, 8.013, 12.11], [3.262, 2.797, 5.972], [2.335, 5.307, 9.081], [7.467, 7.857, 10.914], [4.497, 9.063, 13.005], [4.349, 10.481, 13.778], [0.85, 2.877, 13.938], [0.245, 10.005, 6.571], [3.774, 2.792, 25.182], [7.282, 0.931, 19.712], [2.491, 3.036, 20.915], [1.332, 2.791, 25.242], [8.725, 0.913, 21.148], [2.481, 4.541, 24.816], [8.981, 8.04, 23.228], [0.674, 9.778, 19.224], [-0.107, 6.29, 23.718], [9.022, 9.796, 25.178], [4.952, 6.301, 21.571], [2.375, 6.184, 21.354], [1.989, 8.32, 19.988], [4.577, 9.813, 21.443], [8.413, 0.038, 14.806], [9.021, 2.795, 25.18], [6.58, 2.793, 25.235], [2.48, 1.041, 24.815], [6.261, 1.043, 23.417], [2.856, 4.799, 16.106], [7.727, 4.542, 24.809], [3.742, 4.638, 21.043], [1.332, 9.789, 25.241], [-0.105, 2.792, 23.712], [8.984, 1.049, 23.224], [0.828, 2.541, 19.885], [3.582, 1.239, 21.103], [7.731, 9.188, 16.973], [7.726, 1.48, 17.319], [9.99, 1.069, 19.485], [2.48, 8.04, 24.818], [7.634, 2.793, 21.494], [0.873, 6.482, 19.932], [5.143, 6.293, 23.708], [6.257, 4.543, 23.418], [7.728, 8.042, 24.81], [5.113, 9.741, 17.917], [6.338, 2.742, 19.989], [3.733, 1.043, 23.23], [10.139, 9.901, 17.457], [6.581, 6.293, 25.233], [3.774, 9.795, 25.187], [8.71, 8.085, 21.074], [3.732, 8.047, 23.231], [3.551, 7.886, 21.146], [7.73, 1.043, 24.807], [1.009, 1.042, 23.426], [-0.104, 9.79, 23.711], [10.124, 6.377, 21.565], [8.88, 4.454, 21.03], [7.293, 8.219, 19.578], [5.143, 2.792, 23.709], [10.161, 2.673, 21.572], [7.879, 3.938, 19.236], [0.061, 4.515, 19.861], [1.007, 4.543, 23.43], [1.334, 6.29, 25.248], [3.776, 6.293, 25.184], [10.093, 9.772, 21.46], [6.582, 9.794, 25.236], [4.837, 1.262, 19.625], [1.894, 0.688, 20.214], [8.978, 4.549, 23.225], [3.73, 4.547, 23.228], [9.022, 6.292, 25.189], [4.924, 2.861, 21.61], [1.009, 8.037, 23.429], [6.034, 9.816, 19.849], [5.142, 9.794, 23.712], [6.201, 6.42, 19.63], [7.484, 9.751, 21.496], [6.259, 8.044, 23.419], [8.951, 0.437, 16.53], [6.906, 7.758, 16.344], [1.988, 4.8, 17.579], [0.705, 0.061, 13.697], [2.05, 8.209, 12.504], [7.69, 6.139, 20.968], [5.28, 4.53, 19.66], [10.044, 8.003, 19.517], [3.282, 7.667, 17.018], [7.62, 2.534, 14.797], [1.366, 3.125, 17.947], [2.858, 5.259, 19.113], [0.708, 8.15, 15.017], [10.045, 1.773, 16.161], [8.452, 5.597, 13.288], [0.694, 6.034, 17.733], [8.59, 3.568, 16.928], [5.782, 0.721, 13.9], [0.583, 8.761, 13.461], [2.295, 10.028, 17.795], [3.61, 10.227, 15.21], [7.64, 10.194, 12.253], [6.586, 6.461, 17.609], [4.817, 7.885, 19.648], [7.896, 7.03, 15.082], [3.684, 9.326, 16.904], [5.404, 8.323, 15.642], [7.536, 1.356, 13.5]]}, "run_times": ["melt and quench of 2 cells with the learned potential PET-MAD, 64 runs (172 atoms): 2,232 to 5,396 s each on 4 vCPUs (AMD EPYC, Intel Xeon).", "r²SCAN relaxation, 128 runs (172 atoms): 120 to 1,000 s each on 16 vCPUs (AMD EPYC, Intel Xeon).", "HSE06 single point, 4 runs (172 atoms): 479 to 562 s each on 16 vCPUs (AMD EPYC)."]}